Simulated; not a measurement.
{"formula": "Nb3Ir4Zn", "space_group": "P4/mmm", "property": "electric field gradients and quadrupole couplings", "method": {"name": "r²SCAN", "program": "dft", "known_error": "These runs use's own PAW data, which differ from the ground state's."}, "notes": ["The gradients are for atoms at rest. Vzz is the tensor's principal value of largest size. A coupling is the size of eQVzz/h, for the isotope's tabulated quadrupole moment Q (Stone, IAEA, INDC(NDS)-0833, 2021). A site's number counts its element's sites in the structure's order.", "Spin–orbit coupling is left out, which can move the gradients at and beside Ir. In our tests it moved some heavy elements' by next to nothing, and Bi's in Bi₂Se₃ by over half."], "caution": "Some of these results are doubtful; see the notes after them.", "structure": {"cell": {"a": 2.89, "c": 14.673}, "sites": [["Nb", "1a", 0, 0, 0], ["Nb", "2g", 0, 0, 0.2616], ["Ir", "2h", 0.5, 0.5, 0.1298], ["Ir", "2h", 0.5, 0.5, 0.3861], ["Zn", "1b", 0, 0, 0.5]], "relaxed_in": "r²SCAN", "starting_structure": "a calculated one from the Alexandria database"}, "values": {"sites": {"Nb1": {"Vzz_1e21_V_per_m2": null}, "Nb2": {"Vzz_1e21_V_per_m2": -0.8, "asymmetry": 0.0, "isotope": "93Nb", "quadrupole_coupling_size_MHz": 6.19, "highest_NQR_line_MHz": 1.03}, "Ir1": {"Vzz_1e21_V_per_m2": 6.71, "asymmetry": 0.0, "Vzz_axis": "along c", "isotope": "191Ir", "quadrupole_coupling_size_MHz": 132, "highest_NQR_line_MHz": 66.2}, "Ir2": {"Vzz_1e21_V_per_m2": 9.94, "asymmetry": 0.0, "Vzz_axis": "along c", "isotope": "191Ir", "quadrupole_coupling_size_MHz": 196, "highest_NQR_line_MHz": 98.0}, "Zn": {"Vzz_1e21_V_per_m2": -0.4, "asymmetry": 0.0, "isotope": "67Zn", "quadrupole_coupling_size_MHz": 1.18, "highest_NQR_line_MHz": 0.353}}}, "ground_state": {"method": "r²SCAN", "program": "dft", "energy_above_hull_meV_per_atom": 59, "magnetic_order": "none"}, "notes_on_the_results": {"notes": ["In 10²¹ V/m², Vzz comes out as +0.04 (asymmetry 0.00) at Nb1. That isn't given as a value, since it changes much with the k-points.", "By Löwdin's projections in the DFT code, Ir1's d orbitals hold 7.92 electrons, and dxy + dx²−y² − (dxz + dyz)/2 − dz² is −0.03, with z along the axis of Vzz; Ir2's d orbitals hold 8.14 electrons, and dxy + dx²−y² − (dxz + dyz)/2 − dz² is −0.03, with z along the axis of Vzz. These counts move charge from anions to cations, so they compare only between sites with like neighbours, and to about 0.03 electron. A positive imbalance makes Vzz more positive, but uneven p orbitals, which aren't counted, often outweigh it.", "The gradient at Ir1 and Ir2 is less sure than the known error says.", "At Nb2 and Zn, a coarser mesh of k-points may change the gradient by up to a quarter, or by 0.04 × 10²¹ V/m² where it is small."]}, "run_times": {"this_property": ["r²SCAN single point with electric field gradients (8 atoms, 3,136 k-points): 34 s on 4 vCPUs (Intel Xeon).", "r²SCAN single point with electric field gradients on a coarser k-mesh as a check (8 atoms, 1,452 k-points): 72 s on 4 vCPUs (Intel Xeon).", "r²SCAN single point (8 atoms, 864 k-points): 22 s on 4 vCPUs (AMD EPYC).", "Together these used 8.5 vCPU-minutes."]}}